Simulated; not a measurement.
{"formula": "Sr2Sb2S5", "space_group": "Ima2", "property": "refractive index and optical absorption", "method": {"name": "r²SCAN+rVV10 by independent particles, moved to HSE06's gap, without excitons, local fields, phonons or spin–orbit coupling", "program": "dft", "known_error": "In our tests on 54 crystals with direct gaps over 1.2 eV, it missed the refractive index measured below the gap by 3% on average, while Abbe numbers were about a quarter too high, and absorption near the edge was often only half the measured."}, "notes": ["Local fields, which are strong in a molecule or a molecular ion, would lower the index most along its bonds, and can halve the birefringence. If p, d or f levels of Sb form a band edge, spin–orbit coupling mixes them, which can shrink the spread between polarisations.", "The onsets share the error of HSE06's gap. In our tests on 150 semiconductors to which it gave 1 to 4 eV, HSE06 missed the measured gap by 0.3 eV on average, and was up to about 1 eV too narrow in ionic ones.", "The remaining notes are on the crystal's structure and ground state.", "Without spin–orbit coupling, a narrow gap in r²SCAN+rVV10 of a compound of Sb, Te, Hg or Tl can be too wide as well as too narrow."], "caution": "Some of these results are doubtful; see the notes after them.", "values": {"refractive_index_at_long_wavelengths": 2.83, "electronic_permittivity": 8.02, "refractive_index_at_589_nm": 3.42, "refractive_index_at_589_nm_by_polarisation": {"along a": 3.44, "along b": 3.16, "along c": 3.64}, "birefringence_at_long_wavelengths": 0.145, "birefringence_at_589_nm": 0.479, "abbe_number": null, "onset_of_direct_absorption_at_1_per_μm_eV": 1.34, "onset_above_band_gap_eV": 0.2, "onset_of_direct_absorption_at_10_per_μm_eV": 2.11, "direct_absorption_at_589_nm_per_μm": 9.8, "efficiency_of_an_ideal_solar_cell_0.5_μm_thick_by_direct_absorption_percent": 27.1}, "structure": {"cell": {"a": 17.607, "b": 7.479, "c": 7.547}, "sites": [["Sr", "8c", 0.1124, 0.0017, 0], ["Sb", "4a", 0, 0, 0.4792], ["Sb", "4b", 0.25, 0.4989, 0.0554], ["S", "4b", 0.25, 0.7038, 0.4336], ["S", "8c", 0.0305, 0.7245, 0.208], ["S", "8c", 0.1462, 0.1292, 0.3766]], "relaxed_in": "r²SCAN+rVV10", "starting_structure": "a calculated one from the Alexandria database"}, "ground_state": {"method": "r²SCAN+rVV10", "program": "dft", "energy_above_hull_meV_per_atom": 115, "magnetic_order": "none"}, "notes_on_the_results": {"notes": ["Every transition is moved up by 0.28 eV, which makes the least direct gap 1.24 eV, as in HSE06. The band gap in HSE06 is 1.14 eV, and without phonons nothing is absorbed between the two.", "The transition across r²SCAN+rVV10's least direct gap, at Γ, is allowed: its Kane energy 2|p|²/m is 2.95 eV, as a mean over polarisations (0.00 along a, 8.8 along b and 0.00 along c).", "Some polarisation reaches 1 per μm at 1.26 eV, and at 1.62 eV all of them do, a spread of 0.36 eV. By axis, it is first reached at 1.46 eV along a, 1.26 eV along b and 1.62 eV along c.", "Up to 8 eV, the mean ε₂, smoothed by 0.1 eV, has peaks of 7.5 at 2.5 eV and 7.7 at 4.5 eV.", "Light of 589 nm lies above the direct gap, so the index there is the real part of a complex one, which we haven't tested and which can change fast with the wavelength. The mean index doesn't rise from 656 nm to 486, where it is 3.27 and 2.86, so it has no Abbe number.", "Sunlight (AM1.5G) offers 42.8 mA/cm² above the band gap of 1.14 eV, of which a film 500 nm thick on a mirror, with no reflection at its front, absorbs 34.9 by direct transitions. With only the radiative loss of a perfect absorber with that gap, a film's efficiency would be 27.1%.", "Spin–orbit coupling, which is left out, narrows the least direct gap by 0.11 eV, and may move the onsets by as much.", "The remaining notes are on the crystal's structure and ground state.", "Another structure of this formula, one built by analogy with a form of Ca₂Sb₂S₅, in space group P2_1/c, lies 113 meV per atom below the crystal."]}, "run_times": {"this_property": ["HSE06 single point with band energies (18 atoms, 32 k-points, bands at 4 k-points): 52 s on 32 vCPUs (Intel Xeon).", "r²SCAN+rVV10 single point with independent-particle optics (18 atoms, 64 k-points, 189 bands, k·p interpolation between the k-points): 6.2 min on 4 vCPUs (Intel Xeon).", "r²SCAN+rVV10 single point with independent-particle optics (18 atoms, 64 k-points, 1 k-point for the optics, 48 empty bands): 24 s on 16 vCPUs (AMD EPYC).", "Together these used 59 vCPU-minutes."]}}